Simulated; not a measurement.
{"formula": "TaVMn", "space_group": "Cmcm", "property": "vacancy", "of": {"defect": "Ta vacancy", "ends_as": "Mn on Ta's site beside a vacancy of Mn", "charge": 0}, "method": {"name": "r²SCAN supercell, relaxed in a fixed cell", "program": "dft", "known_error": "In 25 pure metals the vacancy's energy was 0.3 eV from the measured one on average and up to 1.1 eV off; no alloy or metallic compound was checked, and of magnetic compounds only two oxides, whose O vacancies were 0.3 and 0.9 eV too high."}, "notes": ["It is in a supercell of 60 atoms that repeats every 10.0 Å.", "In the compound the chemical potential of Ta is at most its element's, and wherever it is lower, the vacancy costs less by as much.", "The values leave out spin–orbit coupling."], "caution": "Some of these results are doubtful; see the notes after them.", "values": {"formation_energy_with_its_atom_put_in_its_element_eV": 2.9, "the_same_with_no_atom_moved_eV": 4.76, "element_as": "bcc Ta (space group Im-3m)", "change_of_net_moment_muB": null}, "structure": {"cell": {"a": 3.013, "b": 13.038, "c": 4.228}, "sites": [["Ta", "4c", 0, 0.0824, 0.25], ["V", "4c", 0, 0.7586, 0.25], ["Mn", "4c", 0, 0.4139, 0.25]], "relaxed_in": "r²SCAN", "starting_structure": "a calculated one from the Alexandria database"}, "ground_state": {"method": "r²SCAN", "program": "dft", "energy_above_hull_meV_per_atom": 84, "magnetic_order": "none"}, "notes_on_the_results": {"notes": ["Relaxing moves the nearest atoms: 6 Mn by between 2.56 Å inwards and 0.04 Å outwards; 4 V by 0.03 Å inwards on average; 4 Ta by 0.08 Å inwards on average. One Mn atom moves into the empty site and leaves its own, so the defect is an antisite beside a vacancy of Mn. The distances that shorten by 0.4 Å or more, to under 3.6 Å, are 1 Mn–V from 4.31 to 2.69 Å, 2 Mn–Mn from 4.27 to 2.64 Å, 1 Mn–Mn from 3.01 to 2.61 Å, 1 Mn–Mn from 5.19 to 2.63 Å, 2 Mn–Ta from 4.99 to 2.98 Å and 1 Mn–V from 4.92 to 2.93 Å.", "A learned potential (PET-OMat) gave DFT its first guess. It also pushed the atoms around this vacancy to look for other minima, and the lowest that it reached in that way led DFT to the form that counts. Such a search can miss a still lower one. Also relaxed: the same site from its first guess, 1.59 eV higher (its largest move is Ta's 0.11 Å). That comparison is only on the relaxation's coarser k-points.", "It came out with a moment of 2.2 μB, which isn't settled, since r²SCAN gives false moments to some non-magnetic metals.", "The remaining notes are on the crystal's structure and ground state.", "Another structure of this formula, one from Alexandria in space group Imma, lies 78 meV per atom below the crystal."]}, "run_times": {"this_property": ["The learned potential PET-OMat, relaxations of a supercell with a vacancy (59 atoms, 1 defect position): 27 s on 16 vCPUs (AMD EPYC).", "r²SCAN relaxation in a fixed cell, 5 runs (24 k-points): from 97 s (59 atoms, 4 steps) to 9.5 min (59 atoms, spin-polarised, 5 steps) on 16 vCPUs (Intel Xeon), summing to 23 min.", "r²SCAN single point, 6 runs (59 atoms, spin-polarised): from 79 s to 20 min (both of those: 24 k-points) on 16 vCPUs, summing to 50 min.", "r²SCAN single point, 2 runs (6 atoms): 12 s (240 k-points) and 34 s (1,800 k-points) on 4 vCPUs (Intel Xeon).", "Together these used 20 vCPU-hours.", "Its runs, timed or not, include those on the perfect crystal, but not any shared ones behind its element's energy."]}}